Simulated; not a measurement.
{"material": "amorphous SiO₂/largely crystalline HfO₂ with an oxide layer of 50% Ge and 50% Zr", "family": "dipole layers between amorphous silica and largely crystalline hafnia", "design": {"dopant": "Ge", "codopant": "Zr", "share": 50}, "added_cations_1e14_per_cm2": {"Ge": 3.63, "Zr": 3.63}, "method": "Learned potentials made this structure. NEP89 quenched the two films, and PET-MAD relaxed them, and then, with every mass set to 25 u, melted the middle of the stack at 5000 K, held it at 3200 K for 4.5 ps, cooled it to 1400 K in 9 ps and then to 100 K, and relaxed it. r²SCAN at 500 eV (PAW, Γ point, dipole correction) then relaxed it for up to 12 steps, towards 0.12 eV/Å. Atoms tagged 0 stayed where the potentials put them, and those tagged 2 moved as one body. The undoped stacks' and crystalline oxides' values were calculated beforehand in the DFT code, with the same PAW files. A threshold shift is the vacuum step of a blank, which is the same stack with a layer of HfO₂, less this stack's.", "check_against_measurements": "This method missed its check: for six elements, differences between mean shifts were 0.32 V off, where 0.25 was allowed and predicting no change gives 0.44. That supports a large change's direction, and not its size. The other quantities are unchecked. No measured shift was compared for Ge. No measured shift was compared for Zr.", "limits": "There is no silicon channel, gate metal or fixed charge, and the layer was put at the interface by hand. The potentials have no explicit long-range electrostatics. PET-MAD's energies favour large dipoles more than r²SCAN's do, so it probably exaggerates differences between layers. The slab's free faces can set its gap. The melt's height is fixed by an assumed volume for each oxide, which the added thickness mostly repeats.", "note": "This is one small glass. Its step scatters from glass to glass by 0.6 to 1.2 V, depending on the layer, so only the mean of many is a prediction. A state's shares are as the DFT code divides it among the atoms, and another division would give other shares.", "zero_of_the_shifts": "The blank only adds HfO₂ to HfO₂, which should shift nothing, yet its vacuum step lies 0.26 ± 0.05 V from that of the stack with no layer, for an unknown cause. So the zero of these shifts is unsure by about that much, and those from the blank were mostly more negative than the measured ones. This layer's mean shift is negative from the blank and positive from the stack with no layer, so the calculation doesn't show which way it moves a threshold.", "threshold_shift_of_all_cells_V": {"mean": -0.046, "standard_error": 0.062, "cells": 127, "mean_from_the_stack_with_no_layer": 0.218}, "r2SCAN": {"vacuum_step_hafnia_less_silica_eV": -2.122, "slab_gap_eV": 3.717, "highest_filled_state_shares": {"Si": 0.03, "O": 0.96, "Hf": 0.0, "Zr": 0.0, "Ge": 0.01}, "lowest_empty_state_shares": {"Si": 0.01, "O": 0.38, "Hf": 0.34, "Zr": 0.24, "Ge": 0.03}, "threshold_shift_V": -0.183, "largest_force_left_eV_per_angstrom": 0.078, "dopants": {"Ge": {"effective_coordination_number": 4.39, "oxygen_bond_angstrom": 1.795, "share_of_its_oxygens_on_Si": 0.53, "share_of_its_oxygens_on_Hf": 0.35}, "Zr": {"effective_coordination_number": 5.25, "oxygen_bond_angstrom": 2.072, "share_of_its_oxygens_on_Si": 0.52, "share_of_its_oxygens_on_Hf": 0.57}}, "Si_O_Si_bridges": 38, "oxygens_on_one_Si": 20, "O_O_bonds": 0}, "structure_from_the_learned_potentials": {"cell_angstrom": [10.5, 10.5, 29.0], "elements": "Si O Si Si Si O O Si O O Si O O O O O Si O Si O O O O Si O Si Si O O O O Si O O O Si Si Si O O O Si Si Si Si O Si O O O O O O Si O O Si O O O O O O O O O Si O O Si O O Hf Hf O O O O Hf O Hf O O O O O O O Hf O O O O Hf Hf O O O Hf Hf O O Hf Hf O O O Hf O O O O O O O Hf Hf O Hf O O O O O O O O Hf O Hf O Hf Hf O O Hf O Hf O Hf O Hf Hf O Zr Ge O O Zr Ge O O Zr Ge O O O O O Ge O O O Zr O O O O", "tags": "000101000001100001110101011000110100001110110110101011000011010011101011212221211122111211212222122122212211221122212211112211121211211221221111111111111111111111111111", "positions_angstrom": [[4.517, 4.554, 6.123], [3.075, 4.313, 6.816], [4.161, 9.939, 6.14], [7.981, 6.469, 11.712], [8.043, 7.101, 6.206], [4.181, 0.974, 10.183], [4.951, 3.144, 5.466], [3.866, 0.668, 8.621], [1.1, 3.578, 8.483], [8.564, 9.489, 8.572], [5.426, 1.963, 6.484], [0.07, 8.056, 9.679], [0.692, 7.496, 12.329], [9.339, 2.092, 8.211], [1.422, 2.11, 6.376], [8.844, 5.83, 5.609], [1.598, 0.598, 6.956], [7.502, 6.997, 13.153], [5.632, 9.445, 14.193], [9.565, 9.941, 11.102], [9.036, 8.365, 6.268], [5.069, 3.44, 10.733], [6.899, 2.22, 7.049], [5.053, 1.105, 16.174], [2.257, 0.732, 8.435], [5.457, 5.019, 10.87], [9.166, 8.827, 9.974], [7.51, 6.721, 7.703], [4.508, 1.939, 7.837], [8.569, 0.456, 6.314], [8.169, 7.693, 10.642], [1.04, 7.26, 10.703], [5.689, 4.797, 7.23], [1.184, 7.758, 15.569], [2.621, 10.382, 5.921], [6.006, 6.187, 8.002], [9.541, 4.578, 6.325], [8.461, 1.982, 6.83], [4.487, 5.609, 12.047], [5.446, 5.921, 9.507], [2.564, 7.812, 10.652], [9.264, 9.726, 7.104], [3.851, 2.364, 11.032], [7.578, 2.841, 15.27], [1.624, 3.633, 6.93], [4.671, 8.8, 13.095], [0.09, 0.084, 12.2], [5.227, 0.574, 5.668], [7.014, 5.246, 11.282], [0.638, 4.596, 6.066], [2.409, 3.1, 10.811], [5.017, 7.252, 7.281], [8.957, 8.429, 18.078], [3.926, 5.578, 13.586], [9.304, 4.631, 7.958], [4.519, 5.859, 5.132], [5.155, 7.275, 5.655], [0.322, 10.137, 7.149], [9.378, 5.678, 12.084], [7.062, 9.949, 13.546], [6.736, 7.377, 5.271], [1.284, 5.274, 15.778], [4.384, 8.617, 5.234], [4.37, 9.854, 7.78], [0.898, 5.684, 10.42], [9.769, 3.643, 10.416], [0.002, 4.718, 11.369], [8.979, 3.137, 5.808], [2.672, 6.653, 13.614], [10.008, 3.449, 8.843], [3.476, 1.882, 12.571], [0.823, 4.197, 12.675], [3.713, 2.905, 22.348], [9.944, 4.74, 16.889], [8.956, 1.494, 21.862], [3.715, 1.533, 23.822], [1.966, 4.023, 22.046], [7.176, 2.592, 20.237], [0.214, 2.908, 22.343], [3.651, 4.893, 16.741], [5.365, 1.276, 19.572], [5.709, 7.97, 17.954], [5.462, 1.494, 21.862], [3.711, 6.792, 23.793], [5.452, 0.281, 17.561], [0.55, 0.314, 19.45], [8.882, 2.015, 14.826], [1.968, 9.28, 22.034], [9.182, 7.026, 19.542], [5.502, 2.775, 18.249], [7.214, 4.353, 23.866], [8.721, 5.197, 18.737], [3.71, 4.35, 23.868], [0.216, 8.163, 22.314], [5.462, 5.501, 23.432], [8.962, 4.02, 22.051], [0.25, 6.309, 17.912], [3.719, 9.589, 23.852], [8.966, 0.238, 23.44], [10.416, 8.915, 16.641], [5.461, 4.021, 22.056], [0.216, 4.353, 23.861], [7.216, 8.159, 22.318], [4.002, 4.237, 18.606], [0.213, 6.793, 23.786], [5.459, 6.748, 21.84], [3.674, 7.638, 16.267], [7.324, 3.755, 18.564], [5.471, 9.277, 22.037], [1.966, 6.752, 21.836], [3.318, 0.397, 19.488], [7.095, 3.816, 14.077], [7.211, 1.535, 23.823], [0.218, 9.59, 23.852], [0.215, 1.534, 23.813], [9.154, 1.273, 19.775], [3.718, 8.16, 22.316], [7.211, 6.793, 23.794], [2.245, 6.6, 17.146], [0.266, 8.097, 20.23], [6.409, 1.892, 15.772], [0.383, 2.999, 16.423], [8.958, 6.749, 21.837], [7.22, 9.59, 23.857], [8.799, 2.354, 18.252], [5.831, 5.133, 19.242], [2.218, 3.274, 18.234], [1.965, 5.501, 23.425], [3.738, 1.988, 16.311], [7.211, 2.907, 22.349], [0.117, 2.7, 20.27], [1.987, 9.236, 19.676], [8.963, 5.501, 23.427], [1.612, 8.574, 17.89], [7.267, 7.7, 20.101], [5.468, 0.239, 23.441], [1.969, 1.496, 21.86], [0.484, 6.55, 14.184], [8.966, 9.278, 22.035], [1.969, 0.239, 23.438], [3.747, 8.311, 20.232], [1.914, 1.944, 19.678], [5.281, 7.016, 19.69], [5.16, 6.11, 14.528], [7.102, 9.416, 17.729], [0.023, 1.653, 15.281], [1.425, 2.166, 14.301], [6.206, 8.503, 15.432], [2.806, 8.439, 12.494], [1.768, 2.582, 12.471], [7.951, 3.905, 16.485], [8.361, 10.008, 16.164], [7.33, 5.68, 14.661], [8.518, 9.6, 14.423], [0.445, 0.24, 16.196], [9.436, 8.14, 14.826], [4.797, 0.088, 14.949], [3.333, 4.174, 14.094], [3.414, 6.147, 18.913], [5.3, 7.145, 16.193], [1.56, 9.942, 12.45], [9.391, 5.568, 15.119], [6.673, 6.112, 16.514], [2.494, 3.445, 15.794], [9.818, 0.019, 13.657], [0.381, 1.624, 11.885], [7.278, 0.124, 19.364], [3.818, 2.805, 20.224]]}, "structure_after_r2SCAN": {"cell_angstrom": [10.5, 10.5, 29.0], "elements": "Si O Si Si Si O O Si O O Si O O O O O Si O Si O O O O Si O Si Si O O O O Si O O O Si Si Si O O O Si Si Si Si O Si O O O O O O Si O O Si O O O O O O O O O Si O O Si O O Hf Hf O O O O Hf O Hf O O O O O O O Hf O O O O Hf Hf O O O Hf Hf O O Hf Hf O O O Hf O O O O O O O Hf Hf O Hf O O O O O O O O Hf O Hf O Hf Hf O O Hf O Hf O Hf O Hf Hf O Zr Ge O O Zr Ge O O Zr Ge O O O O O Ge O O O Zr O O O O", "tags": "000101000001100001110101011000110100001110110110101011000011010011101011212221211122111211212222122122212211221122212211112211121211211221221111111111111111111111111111", "positions_angstrom": [[4.517, 4.554, 6.123], [3.075, 4.313, 6.816], [4.161, 9.939, 6.14], [8.15, 6.538, 11.67], [8.043, 7.101, 6.206], [4.296, 0.965, 10.15], [4.951, 3.144, 5.466], [3.866, 0.668, 8.621], [1.1, 3.578, 8.483], [8.564, 9.489, 8.572], [5.426, 1.963, 6.484], [0.211, 8.16, 9.528], [0.866, 7.578, 12.14], [9.339, 2.092, 8.211], [1.422, 2.11, 6.376], [8.844, 5.83, 5.609], [1.598, 0.598, 6.956], [7.606, 7.08, 13.068], [5.847, 9.491, 13.966], [9.763, 10.052, 10.988], [9.036, 8.365, 6.268], [5.42, 3.414, 10.693], [6.899, 2.22, 7.049], [5.217, 1.244, 15.908], [2.257, 0.732, 8.435], [5.691, 5.017, 10.822], [9.312, 8.899, 9.919], [7.51, 6.721, 7.703], [4.508, 1.939, 7.837], [8.569, 0.456, 6.314], [8.378, 7.771, 10.64], [1.184, 7.329, 10.521], [5.689, 4.797, 7.23], [1.326, 7.88, 15.33], [2.621, 10.382, 5.921], [6.006, 6.187, 8.002], [9.541, 4.578, 6.325], [8.461, 1.982, 6.83], [4.722, 5.626, 11.968], [5.501, 5.94, 9.504], [2.72, 7.849, 10.459], [9.264, 9.726, 7.104], [4.14, 2.412, 10.955], [7.674, 3.05, 14.941], [1.624, 3.633, 6.93], [4.866, 8.875, 12.869], [0.342, 0.242, 11.996], [5.227, 0.574, 5.668], [7.257, 5.316, 11.13], [0.638, 4.596, 6.066], [2.777, 3.275, 10.69], [5.017, 7.252, 7.281], [9.218, 8.68, 17.765], [4.097, 5.669, 13.463], [9.304, 4.631, 7.958], [4.519, 5.859, 5.132], [5.155, 7.275, 5.655], [0.322, 10.137, 7.149], [9.561, 5.776, 12.11], [7.23, 10.088, 13.293], [6.736, 7.377, 5.271], [1.411, 5.414, 15.575], [4.384, 8.617, 5.234], [4.37, 9.854, 7.78], [0.937, 5.761, 10.254], [9.798, 3.718, 10.415], [0.113, 4.812, 11.276], [8.979, 3.137, 5.808], [2.839, 6.737, 13.433], [10.008, 3.449, 8.843], [3.713, 1.963, 12.476], [1.027, 4.309, 12.514], [3.956, 3.335, 22.039], [10.138, 4.854, 16.802], [9.2, 1.924, 21.554], [3.959, 1.962, 23.514], [2.209, 4.452, 21.737], [7.426, 3.029, 19.87], [0.458, 3.338, 22.035], [3.765, 5.144, 16.484], [5.578, 1.675, 19.24], [5.919, 8.306, 17.678], [5.705, 1.924, 21.553], [3.954, 7.222, 23.484], [5.701, 0.58, 17.358], [0.756, 0.736, 19.143], [9.01, 2.284, 14.52], [2.212, 9.709, 21.725], [9.428, 7.375, 19.285], [5.661, 3.152, 17.908], [7.457, 4.783, 23.558], [8.739, 5.726, 18.374], [3.954, 4.78, 23.56], [0.46, 8.592, 22.006], [5.705, 5.93, 23.123], [9.205, 4.45, 21.743], [0.539, 6.391, 17.858], [3.963, 10.018, 23.544], [9.21, 0.668, 23.131], [10.622, 9.154, 16.313], [5.705, 4.45, 21.747], [0.459, 4.783, 23.552], [7.46, 8.589, 22.01], [4.172, 4.605, 18.347], [0.456, 7.222, 23.477], [5.702, 7.177, 21.531], [3.824, 7.925, 16.072], [7.392, 4.28, 18.199], [5.714, 9.707, 21.728], [2.209, 7.182, 21.527], [3.558, 0.766, 19.188], [7.206, 4.088, 13.798], [7.454, 1.964, 23.515], [0.461, 10.02, 23.544], [0.459, 1.964, 23.504], [9.362, 1.865, 19.442], [3.961, 8.59, 22.007], [7.454, 7.223, 23.486], [2.382, 6.81, 16.875], [0.502, 8.518, 19.936], [6.512, 2.074, 15.396], [0.531, 3.142, 16.094], [9.201, 7.179, 21.528], [7.464, 10.019, 23.549], [9.221, 3.17, 18.021], [5.956, 5.467, 19.12], [2.383, 3.592, 17.927], [2.208, 5.93, 23.116], [3.883, 2.095, 16.066], [7.454, 3.336, 22.04], [0.402, 3.152, 19.993], [2.187, 9.599, 19.326], [9.207, 5.93, 23.118], [1.763, 8.842, 17.597], [7.491, 8.169, 19.776], [5.712, 0.668, 23.132], [2.213, 1.926, 21.552], [0.589, 6.629, 13.984], [9.209, 9.707, 21.726], [2.212, 0.668, 23.129], [3.958, 8.697, 19.923], [2.14, 2.279, 19.397], [5.467, 7.389, 19.411], [5.281, 6.257, 14.42], [7.383, 9.697, 17.55], [0.15, 1.824, 14.918], [1.625, 2.295, 14.052], [6.473, 8.495, 15.146], [2.986, 8.495, 12.3], [2.043, 2.734, 12.288], [8.02, 4.112, 16.164], [8.5, 10.278, 15.897], [7.441, 5.851, 14.642], [8.704, 9.859, 14.162], [0.608, 0.47, 15.91], [9.649, 8.426, 14.504], [5.016, 0.086, 14.809], [3.489, 4.264, 13.93], [3.633, 6.508, 18.635], [5.414, 7.335, 16.034], [1.739, 10.002, 12.34], [9.502, 5.87, 15.118], [6.604, 6.116, 16.512], [2.615, 3.572, 15.619], [10.008, 0.361, 13.442], [0.736, 1.728, 11.574], [7.643, 0.59, 19.008], [4.039, 3.179, 19.921]]}, "run_times": ["melt and quench of 2 cells with the learned potential PET-MAD, 64 runs (168 atoms): 2,109 to 6,136 s each on 4 vCPUs (AMD EPYC, Intel Xeon).", "r²SCAN relaxation, 128 runs (168 atoms): 109 to 1,569 s each on 16 vCPUs (AMD EPYC, Intel Xeon).", "HSE06 single point, 4 runs (168 atoms): 424 to 1,477 s each on 16 vCPUs (AMD EPYC, Intel Xeon)."]}